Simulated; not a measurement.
{"material": "amorphous SiO₂/largely crystalline HfO₂ with an oxide layer of 50% P and 50% Zr", "family": "dipole layers between amorphous silica and largely crystalline hafnia", "design": {"dopant": "Zr", "codopant": "P", "share": 50}, "added_cations_1e14_per_cm2": {"P": 3.63, "Zr": 3.63}, "method": "Learned potentials made this structure. NEP89 quenched the two films, and PET-MAD relaxed them, and then, with every mass set to 25 u, melted the middle of the stack at 5000 K, held it at 3200 K for 4.5 ps, cooled it to 1400 K in 9 ps and then to 100 K, and relaxed it. r²SCAN at 500 eV (PAW, Γ point, dipole correction) then relaxed it for up to 12 steps, towards 0.12 eV/Å. Atoms tagged 0 stayed where the potentials put them, and those tagged 2 moved as one body. The undoped stacks' and crystalline oxides' values were calculated beforehand in the DFT code, with the same PAW files. A threshold shift is the vacuum step of a blank, which is the same stack with a layer of HfO₂, less this stack's. In trials with P alone, no chain of bonds joined the silica to the hafnia in 3 of 16 cells. The shift of such a cell is that of two separate faces with the oxide between them, and not of a bonded gate stack.", "check_against_measurements": "This method missed its check: for six elements, differences between mean shifts were 0.32 V off, where 0.25 was allowed and predicting no change gives 0.44. That supports a large change's direction, and not its size. The other quantities are unchecked. No measured shift was compared for P. No measured shift was compared for Zr.", "limits": "There is no silicon channel, gate metal or fixed charge, and the layer was put at the interface by hand. The potentials have no explicit long-range electrostatics. PET-MAD's energies favour large dipoles more than r²SCAN's do, so it probably exaggerates differences between layers. The slab's free faces can set its gap. The melt's height is fixed by an assumed volume for each oxide, which the added thickness mostly repeats.", "note": "This is one small glass. Its step scatters from glass to glass by 0.6 to 1.2 V, depending on the layer, so only the mean of many is a prediction. A state's shares are as the DFT code divides it among the atoms, and another division would give other shares.", "zero_of_the_shifts": "The blank only adds HfO₂ to HfO₂, which should shift nothing, yet its vacuum step lies 0.26 ± 0.05 V from that of the stack with no layer, for an unknown cause. So the zero of these shifts is unsure by about that much, and those from the blank were mostly more negative than the measured ones.", "threshold_shift_of_all_cells_V": {"mean": -0.347, "standard_error": 0.082, "cells": 127, "mean_from_the_stack_with_no_layer": -0.082}, "r2SCAN": {"vacuum_step_hafnia_less_silica_eV": -1.738, "slab_gap_eV": 4.528, "highest_filled_state_shares": {"O": 0.95, "Si": 0.0, "Hf": 0.05, "Zr": 0.0, "P": 0.0}, "lowest_empty_state_shares": {"O": 0.4, "Si": 0.0, "Hf": 0.59, "Zr": 0.01, "P": 0.0}, "threshold_shift_V": 0.343, "largest_force_left_eV_per_angstrom": 0.115, "dopants": {"P": {"effective_coordination_number": 3.95, "oxygen_bond_angstrom": 1.536, "share_of_its_oxygens_on_Si": 0.12, "share_of_its_oxygens_on_Hf": 0.25}, "Zr": {"effective_coordination_number": 4.74, "oxygen_bond_angstrom": 2.033, "share_of_its_oxygens_on_Si": 0.15, "share_of_its_oxygens_on_Hf": 0.35}}, "Si_O_Si_bridges": 45, "oxygens_on_one_Si": 6, "O_O_bonds": 0}, "structure_from_the_learned_potentials": {"cell_angstrom": [10.5, 10.5, 30.0], "elements": "O O Si O Si O O O O O Si Si O O O O O O O Si O O Si O O O O O Si O O O O Si O Si O Si O O Si O O O Si O O O Si O Si Si Si Si Si O O O O O O O O O Si Si Si Si O Si O Si O O O Hf O O O O O O O Hf Hf O O O O O Hf Hf O O O O O O Hf Hf O O Hf O Hf O O Hf Hf O Hf Hf O O Hf O Hf O O Hf O O O O O O Hf O Hf O O Hf O O O Hf O Hf Hf O O Hf Hf O O O O O Zr O O O O O P O O O O P Zr O Zr O O O Zr P P O", "tags": "11101100100001111100010011001010101110101001101101000000001100000111111121221212111222211121221111211111122112211222122221212222112211121122211211111111111111111111111111", "positions_angstrom": [[2.423, 3.464, 12.112], [10.234, 4.638, 9.651], [1.187, 0.688, 9.342], [2.556, 7.418, 8.826], [1.684, 2.036, 12.021], [8.474, 1.508, 13.833], [2.048, 0.667, 8.0], [3.734, 3.728, 6.066], [10.271, 1.386, 8.987], [0.396, 8.59, 7.782], [4.088, 7.032, 8.476], [5.14, 9.681, 6.947], [4.251, 5.845, 7.389], [3.876, 9.859, 14.408], [5.013, 10.447, 12.097], [8.266, 3.782, 12.501], [0.216, 7.276, 10.011], [0.866, 5.553, 11.84], [7.866, 5.01, 7.677], [4.957, 4.532, 6.75], [5.914, 10.472, 8.149], [8.292, 10.425, 9.261], [1.022, 4.642, 8.64], [4.654, 8.32, 7.686], [6.898, 8.876, 13.256], [6.511, 9.047, 10.446], [7.579, 8.41, 7.978], [7.849, 2.363, 8.416], [8.998, 2.312, 12.485], [9.134, 9.117, 5.905], [0.133, 2.24, 12.51], [1.551, 3.405, 7.728], [7.198, 4.2, 10.063], [1.189, 8.236, 9.13], [0.548, 8.444, 16.568], [10.239, 5.913, 10.722], [4.877, 7.844, 12.069], [7.139, 3.821, 8.496], [3.575, 5.679, 11.833], [9.204, 5.132, 5.534], [2.277, 4.881, 11.37], [6.347, 9.361, 5.872], [3.873, 10.435, 6.274], [2.246, 4.856, 9.719], [5.898, 9.097, 11.97], [7.524, 7.031, 5.791], [6.234, 5.593, 11.953], [1.795, 1.65, 10.46], [2.306, 0.413, 6.416], [1.275, 9.654, 9.913], [7.704, 5.474, 6.128], [7.001, 9.549, 8.972], [0.225, 5.644, 5.922], [2.143, 3.384, 6.186], [7.676, 8.526, 6.352], [5.615, 3.677, 7.967], [6.231, 4.824, 5.722], [2.024, 1.841, 5.682], [4.945, 6.584, 9.769], [8.555, 1.727, 11.038], [0.423, 7.21, 5.466], [0.58, 5.734, 7.515], [1.295, 9.807, 5.75], [1.266, 4.502, 5.357], [0.193, 8.676, 6.19], [4.933, 6.397, 11.391], [7.602, 4.869, 11.469], [8.73, 1.436, 9.444], [8.742, 6.027, 11.299], [8.952, 1.05, 15.329], [8.07, 1.434, 16.625], [4.045, 0.505, 13.28], [9.201, 6.978, 22.808], [7.431, 3.189, 20.027], [7.451, 9.73, 24.582], [5.704, 8.441, 24.202], [4.008, 0.49, 20.948], [2.206, 4.458, 22.619], [7.226, 8.038, 16.864], [3.955, 2.047, 24.641], [9.513, 7.586, 14.743], [7.177, 5.968, 14.924], [3.417, 5.84, 17.271], [9.208, 3.199, 24.206], [0.453, 0.614, 23.108], [5.709, 4.449, 22.622], [0.457, 2.048, 24.635], [4.915, 3.271, 19.437], [9.319, 8.144, 18.896], [7.572, 0.4, 21.004], [9.202, 8.442, 24.201], [9.156, 9.525, 20.465], [3.948, 9.732, 24.576], [7.452, 7.29, 24.629], [0.294, 3.151, 20.822], [2.192, 0.285, 19.025], [3.822, 5.418, 20.9], [9.329, 0.457, 19.011], [7.453, 5.858, 23.102], [5.741, 4.704, 20.417], [7.224, 8.509, 20.051], [0.368, 5.716, 20.997], [5.805, 9.85, 20.534], [0.43, 8.434, 20.813], [2.279, 9.452, 20.484], [3.95, 7.292, 24.628], [3.953, 4.487, 24.574], [2.029, 4.404, 20.517], [0.618, 1.674, 19.438], [0.449, 9.733, 24.573], [3.952, 5.861, 23.102], [7.766, 1.635, 18.665], [7.578, 5.622, 20.944], [7.457, 2.046, 24.643], [3.954, 0.614, 23.114], [0.455, 4.488, 24.57], [4.01, 7.326, 18.538], [5.707, 9.7, 22.624], [2.204, 6.98, 22.804], [5.708, 3.196, 24.209], [2.206, 1.728, 22.82], [9.266, 5.615, 18.722], [5.703, 6.974, 22.812], [2.134, 7.794, 19.107], [2.201, 9.704, 22.618], [9.205, 4.453, 22.619], [2.206, 3.2, 24.204], [5.706, 1.725, 22.827], [4.016, 1.591, 18.976], [1.265, 5.119, 18.744], [9.204, 1.728, 22.822], [7.455, 0.611, 23.115], [9.524, 2.999, 18.645], [2.313, 2.507, 15.15], [5.95, 0.645, 18.93], [2.202, 8.444, 24.198], [4.012, 8.665, 17.164], [7.581, 7.04, 18.542], [0.452, 5.863, 23.097], [7.458, 4.486, 24.577], [9.197, 9.703, 22.622], [9.096, 4.268, 20.421], [0.353, 6.98, 19.39], [0.454, 7.292, 24.624], [0.924, 9.259, 14.294], [1.1, 2.503, 17.358], [4.22, 1.932, 17.054], [7.02, 5.34, 17.36], [7.547, 7.94, 14.917], [2.691, 7.062, 15.182], [0.465, 0.39, 20.992], [3.666, 4.789, 15.059], [4.792, 1.799, 13.892], [5.701, 6.374, 19.197], [1.392, 1.726, 16.03], [1.856, 0.345, 16.378], [1.334, 5.138, 16.029], [2.546, 0.917, 12.791], [4.216, 8.586, 20.191], [10.372, 8.771, 15.25], [4.456, 2.942, 15.415], [10.471, 1.675, 15.376], [2.673, 9.05, 15.709], [2.431, 2.685, 19.689], [8.854, 4.396, 16.001], [6.416, 3.684, 15.598], [10.451, 4.356, 17.314], [2.768, 5.712, 15.875], [7.354, 4.824, 15.972], [9.137, 9.863, 15.358]]}, "structure_after_r2SCAN": {"cell_angstrom": [10.5, 10.5, 30.0], "elements": "O O Si O Si O O O O O Si Si O O O O O O O Si O O Si O O O O O Si O O O O Si O Si O Si O O Si O O O Si O O O Si O Si Si Si Si Si O O O O O O O O O Si Si Si Si O Si O Si O O O Hf O O O O O O O Hf Hf O O O O O Hf Hf O O O O O O Hf Hf O O Hf O Hf O O Hf Hf O Hf Hf O O Hf O Hf O O Hf O O O O O O Hf O Hf O O Hf O O O Hf O Hf Hf O O Hf Hf O O O O O Zr O O O O O P O O O O P Zr O Zr O O O Zr P P O", "tags": "11101100100001111100010011001010101110101001101101000000001100000111111121221212111222211121221111211111122112211222122221212222112211121122211211111111111111111111111111", "positions_angstrom": [[2.456, 3.574, 12.0], [10.228, 4.63, 9.647], [1.201, 0.685, 9.346], [2.556, 7.418, 8.826], [1.699, 2.159, 11.936], [8.48, 1.668, 13.748], [2.048, 0.667, 8.0], [3.734, 3.728, 6.066], [10.276, 1.381, 9.026], [0.396, 8.59, 7.782], [4.088, 7.032, 8.476], [5.14, 9.681, 6.947], [4.251, 5.845, 7.389], [4.285, 10.402, 14.272], [4.986, 10.669, 11.807], [8.283, 3.906, 12.432], [0.197, 7.291, 9.984], [0.81, 5.602, 11.82], [7.866, 5.01, 7.677], [4.957, 4.532, 6.75], [5.914, 10.472, 8.149], [8.288, 10.424, 9.283], [1.022, 4.642, 8.64], [4.654, 8.32, 7.686], [6.911, 9.308, 13.11], [6.481, 9.026, 10.4], [7.579, 8.41, 7.978], [7.849, 2.363, 8.416], [9.0, 2.438, 12.393], [9.134, 9.117, 5.905], [0.137, 2.354, 12.364], [1.551, 3.405, 7.728], [7.142, 4.238, 10.051], [1.189, 8.236, 9.13], [0.677, 8.859, 16.67], [10.194, 5.938, 10.681], [4.909, 7.992, 12.112], [7.139, 3.821, 8.496], [3.5, 5.886, 11.819], [9.204, 5.132, 5.534], [2.253, 5.013, 11.338], [6.347, 9.361, 5.872], [3.873, 10.435, 6.274], [2.239, 4.933, 9.694], [5.855, 9.291, 11.874], [7.524, 7.031, 5.791], [6.18, 5.66, 11.953], [1.857, 1.673, 10.413], [2.306, 0.413, 6.416], [1.287, 9.655, 9.921], [7.704, 5.474, 6.128], [7.001, 9.549, 8.972], [0.225, 5.644, 5.922], [2.143, 3.384, 6.186], [7.676, 8.526, 6.352], [5.615, 3.677, 7.967], [6.231, 4.824, 5.722], [2.024, 1.841, 5.682], [4.942, 6.66, 9.791], [8.501, 1.784, 11.009], [0.423, 7.21, 5.466], [0.58, 5.734, 7.515], [1.295, 9.807, 5.75], [1.266, 4.502, 5.357], [0.193, 8.676, 6.19], [4.91, 6.539, 11.416], [7.548, 4.961, 11.422], [8.724, 1.438, 9.44], [8.681, 6.115, 11.196], [9.017, 1.529, 15.278], [8.127, 2.094, 16.47], [4.203, 0.919, 13.02], [9.325, 7.939, 22.351], [7.591, 4.078, 19.797], [7.575, 10.692, 24.125], [5.828, 9.403, 23.745], [4.129, 1.396, 20.518], [2.329, 5.419, 22.161], [7.008, 8.7, 16.724], [4.079, 3.009, 24.184], [9.487, 8.043, 14.983], [7.121, 6.602, 14.765], [3.529, 6.575, 16.929], [9.331, 4.16, 23.749], [0.577, 1.575, 22.65], [5.833, 5.411, 22.164], [0.581, 3.009, 24.178], [5.122, 4.068, 18.981], [9.288, 9.013, 18.486], [7.685, 1.374, 20.484], [9.326, 9.404, 23.743], [9.251, 10.379, 20.036], [4.072, 10.693, 24.119], [7.576, 8.251, 24.172], [0.466, 4.065, 20.446], [2.309, 1.139, 18.623], [3.944, 6.276, 20.427], [9.509, 1.315, 18.646], [7.577, 6.82, 22.645], [5.889, 5.494, 20.005], [7.344, 9.342, 19.838], [0.475, 6.668, 20.512], [5.894, 10.694, 20.096], [0.513, 9.352, 20.265], [2.39, 10.31, 20.068], [4.074, 8.253, 24.171], [4.077, 5.448, 24.117], [2.129, 5.342, 20.047], [0.759, 2.562, 19.065], [0.572, 10.694, 24.116], [4.075, 6.822, 22.645], [7.848, 2.453, 18.518], [7.735, 6.573, 20.427], [7.581, 3.007, 24.186], [4.077, 1.575, 22.657], [0.579, 5.45, 24.112], [4.108, 8.058, 18.225], [5.831, 10.662, 22.166], [2.328, 7.942, 22.347], [5.831, 4.157, 23.752], [2.33, 2.689, 22.363], [9.387, 6.474, 18.252], [5.827, 7.936, 22.355], [2.315, 8.516, 18.901], [2.324, 10.665, 22.161], [9.329, 5.414, 22.162], [2.33, 4.161, 23.747], [5.83, 2.686, 22.37], [4.116, 2.438, 18.562], [1.312, 5.953, 18.273], [9.328, 2.69, 22.365], [7.578, 1.572, 22.658], [9.636, 3.852, 18.319], [2.325, 3.124, 14.725], [6.018, 1.459, 18.506], [2.326, 9.405, 23.74], [4.025, 9.416, 16.877], [7.66, 7.76, 18.364], [0.576, 6.824, 22.639], [7.582, 5.448, 24.12], [9.321, 10.665, 22.164], [9.29, 5.188, 19.999], [0.437, 7.915, 18.775], [0.577, 8.254, 24.167], [0.878, 9.654, 14.35], [1.182, 3.235, 16.963], [4.242, 2.653, 16.611], [7.083, 5.915, 17.195], [7.507, 8.539, 14.854], [2.877, 7.749, 14.819], [0.636, 1.294, 20.598], [3.794, 5.437, 14.743], [4.862, 2.332, 13.414], [5.779, 7.196, 18.902], [1.448, 2.376, 15.681], [1.942, 1.001, 16.034], [1.463, 5.851, 15.618], [2.589, 1.093, 12.774], [4.35, 9.455, 19.787], [10.396, 9.214, 15.396], [4.51, 3.543, 14.939], [10.491, 2.241, 15.127], [2.831, 9.734, 15.362], [2.573, 3.609, 19.235], [8.86, 5.041, 15.688], [6.433, 4.292, 15.367], [10.529, 5.126, 16.881], [2.907, 6.402, 15.524], [7.354, 5.434, 15.779], [9.256, 10.365, 15.549]]}, "run_times": ["melt and quench of 2 cells with the learned potential PET-MAD, 64 runs (170 atoms): 2,089 to 5,265 s each on 4 vCPUs (AMD EPYC, Intel Xeon).", "r²SCAN relaxation, 128 runs (170 atoms): 126 to 1,198 s each on 16 vCPUs (AMD EPYC, Intel Xeon).", "HSE06 single point, 4 runs (170 atoms): 763 to 935 s each on 16 vCPUs (Intel Xeon)."]}